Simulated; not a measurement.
{"formula": "Cs2CdCl4", "space_group": "I4/mmm", "property": "phonon spectrum", "method": {"name": "harmonic phonons by finite displacements in r²SCAN+rVV10", "program": "The DFT code for the forces and phonopy 4.13 for the interpolation, with our own scripts for the force constants and sums", "known_error": "In our tests of r²SCAN on insulators without moments, the highest optical frequency at Γ, without any longitudinal shift, was typically 1.3% from the measured one (91 crystals) and the entropy at 298 K 1.2% (62), with nine in ten within about 6 and 4%, but one soft polar mode was 30% too low."}, "notes": ["The force constants are from frozen waves at 4 distinct wavevectors, on a superlattice that is at least 10 Å across.", "The LO–TO splitting is from Born charges and ε∞ found by perturbation theory with r²SCAN.", "The optical frequencies at Γ are without the shift of the longitudinal modes.", "The sums over the modes are given whether or not the crystal survives to each temperature, and leave out anharmonicity and thermal expansion.", "An instability between the calculated wavevectors could be missed, as could a weak one to a uniform strain.", "The Debye temperature is that of a Debye spectrum with the same mean frequency, and can lie far from the usual one, which rests on the sound waves.", "The dispersion's lines are in the reciprocal axes of the conventional cell, and run from Γ up to the wave that doubles the primitive cell. A point with * is interpolated, which is least sure for the lowest branches, and can make a real mode imaginary. At ζ = 0 the longitudinal modes have their shift for that direction.", "Wavevectors q are in the reciprocal axes of the conventional cell.", "The remaining notes are on the crystal's structure and ground state.", "The gap of a halide in r²SCAN+rVV10 is typically 25 to 35% too narrow, by our tests."], "caution": "Some of these results are doubtful; see the notes after them.", "structure": {"cell": {"a": 5.232, "c": 16.853}, "sites": [["Cs", "4e", 0, 0, 0.358], ["Cd", "2a", 0, 0, 0], ["Cl", "4c", 0, 0.5, 0], ["Cl", "4e", 0, 0, 0.1545]], "relaxed_in": "r²SCAN+rVV10", "starting_structure": "a measured one from the Crystallography Open Database"}, "values": {"has_imaginary_modes": null, "highest_frequency_cm-1": 285, "optical_frequencies_at_gamma_cm-1": [45, 45, 55, 55, 75, 82, 89, 89, 92, 92, 108, 110, 110, 126, 201, 211, 249, 249], "highest_longitudinal_frequency_at_gamma_cm-1": 269, "frequencies_at_zone_boundary_cm-1": {"q = (0, 0, 1)": [12, 12, 43, 43, 55, 56, 56, 62, 68, 90, 90, 91, 91, 108, 110, 110, 146, 215, 230, 249, 249], "q = (1/2, 0, 1/2)": [39, 43, 47, 48, 49, 56, 63, 72, 83, 92, 93, 97, 114, 117, 121, 136, 146, 161, 214, 248, 261], "q = (1/2, 1/2, 0)": [43, 45, 50, 55, 56, 60, 63, 69, 77, 86, 92, 95, 130, 130, 139, 139, 145, 157, 173, 211, 285]}, "dispersion_cm-1": {"(ζ, 0, 0)": {"ζ = 0": [0, 0, 0, 45, 45, 55, 57, 75, 82, 89, 92, 92, 98, 108, 110, 126, 148, 201, 211, 249, 269], "ζ = 1/4*": [21, 26, 44, 46, 49, 53, 68, 76, 85, 88, 90, 92, 105, 113, 114, 130, 144, 185, 211, 248, 267], "ζ = 1/2*": [39, 43, 46, 47, 49, 56, 67, 70, 83, 92, 93, 97, 114, 117, 121, 137, 144, 163, 214, 248, 261], "ζ = 3/4*": [27, 40, 42, 44, 54, 57, 66, 70, 78, 81, 91, 92, 105, 113, 114, 125, 142, 181, 221, 248, 265], "ζ = 1": [12, 12, 43, 43, 55, 56, 56, 62, 68, 90, 90, 91, 91, 108, 110, 110, 146, 215, 230, 249, 249]}, "(ζ, ζ, 0)": {"ζ = 0": [0, 0, 0, 45, 45, 55, 57, 75, 82, 89, 92, 92, 98, 108, 110, 126, 148, 201, 211, 249, 269], "ζ = 1/8*": [14, 23, 32, 46, 47, 63, 64, 75, 82, 85, 89, 93, 103, 107, 115, 127, 147, 192, 211, 241, 274], "ζ = 1/4*": [28, 38, 48, 50, 51, 65, 76, 78, 79, 85, 87, 97, 108, 112, 123, 129, 145, 176, 211, 219, 281], "ζ = 3/8*": [39, 47, 47, 53, 55, 62, 69, 70, 83, 86, 89, 94, 128, 128, 128, 130, 145, 163, 190, 211, 285], "ζ = 1/2": [43, 45, 50, 55, 56, 60, 63, 69, 77, 86, 92, 95, 130, 130, 139, 139, 145, 157, 173, 211, 285]}, "(0, 0, ζ)": {"ζ = 0": [0, 0, 0, 45, 45, 55, 55, 75, 85, 89, 89, 92, 92, 108, 110, 110, 144, 201, 242, 249, 249], "ζ = 1/4*": [4, 4, 17, 45, 45, 55, 55, 72, 85, 89, 89, 92, 92, 108, 110, 110, 144, 203, 241, 249, 249], "ζ = 1/2*": [8, 8, 33, 44, 44, 56, 56, 66, 82, 89, 89, 92, 92, 108, 110, 110, 145, 207, 237, 249, 249], "ζ = 3/4*": [11, 11, 43, 43, 48, 56, 56, 61, 75, 90, 90, 91, 91, 108, 110, 110, 146, 212, 233, 249, 249], "ζ = 1": [12, 12, 43, 43, 55, 56, 56, 62, 68, 90, 90, 91, 91, 108, 110, 110, 146, 215, 230, 249, 249]}}, "density_of_states": {"bin_width_cm-1": 20, "percent_of_modes": [1, 5, 20, 14, 17, 9, 10, 5, 3, 2, 5, 2, 2, 3, 2]}, "mean_frequency_cm-1": 109, "mean_frequency_by_element_cm-1": {"Cs": 55, "Cd": 108, "Cl": 136}, "debye_temperature_of_the_mean_frequency_K": 208, "widest_gap_cm-1": 8, "branch_groups": [{"branches": 17, "range_cm-1": [0, 148], "kinetic_energy_percent": {"Cl": 49, "Cs": 35, "Cd": 15}}, {"branches": 4, "range_cm-1": [156, 285], "kinetic_energy_percent": {"Cl": 90}}], "zero_point_energy_meV_per_atom": 20.2, "vibrational_free_energy_meV_per_atom": {"50 K": 18, "100 K": 10, "200 K": -20, "298 K": -62, "600 K": -235, "1000 K": -524}, "vibrational_entropy_J_per_K_mol_atoms": {"50 K": 9.3, "100 K": 21.0, "200 K": 36.2, "298 K": 45.7, "600 K": 62.8, "1000 K": 75.5}, "isochoric_heat_capacity_J_per_K_mol_atoms": {"50 K": 13.4, "100 K": 20.0, "200 K": 23.4, "298 K": 24.2, "600 K": 24.8, "1000 K": 24.9}, "isochoric_specific_heat_at_298_K_J_per_g_K": 0.326, "mean_on_site_force_constant_N_per_m": {"Cs": 27, "Cd": 97, "Cl": 47}, "rms_displacement_along_one_axis_at_298_K_Å": null, "rms_displacement_along_one_axis_at_0_K_Å": null, "rms_displacement_by_axis_at_298_K_Å": null}, "ground_state": {"method": "r²SCAN+rVV10", "program": "dft", "energy_above_hull_meV_per_atom": 0, "magnetic_order": "none"}, "notes_on_the_results": {"notes": ["The zone's boundary is listed only where a wave doubles the cell. The softest mode there has 49% of its kinetic energy on Cs, 28% on Cl and 23% on Cd, and moves the atoms mostly perpendicular to c.", "A mode at Γ or on the zone's boundary is too soft, beside the calculation's noise, to be sure of its frequency or that it's real, so the displacements are unsettled and may be far off, and the sums at 50 to 200 K are less sure than the rest.", "The remaining notes are on the crystal's structure and ground state.", "Learned potentials relaxed some other structures of this formula and put them higher, and DFT didn't calculate them, so one may still be lower."]}, "run_times": {"this_property": ["r²SCAN+rVV10 single point, 9 runs (7 atoms, 72 k-points): 9 to 20 s each on 4 vCPUs (AMD EPYC), summing to 2.4 min.", "r²SCAN+rVV10 single point, 16 runs (14 atoms, 36 k-points): 10 to 16 s each on 16 vCPUs (AMD EPYC), summing to 3.2 min.", "r²SCAN DFPT permittivity and Born charges with their ground state (7 atoms, 36 k-points, further k-points of its own for the field's response): 17 s on 4 vCPUs (AMD EPYC).", "phonopy, phonon spectrum and thermal properties from given force constants (7 atoms): 2 s on 4 vCPUs (AMD EPYC).", "phonopy, phonon density of states from given force constants (7 atoms): 2 s on 4 vCPUs (AMD EPYC).", "phonopy, phonon dispersion from given force constants (7 atoms): 2 s on 4 vCPUs (AMD EPYC).", "Together these used 63 vCPU-minutes."]}}